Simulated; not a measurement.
{"formula": "ScZrRu", "space_group": "C2/m", "property": "plasma frequency and Fermi velocity", "method": {"name": "r²SCAN", "program": "The DFT code and BoltzTraP2 26.3.1", "known_error": "In our tests on 28 metals, its plasma frequencies missed the measured ones by 13% in the median and were mostly too high, most of all in the magnets Fe and FeSn, at 1.7 and 2.6 times the measured."}, "notes": ["BoltzTraP2 interpolated the bands from 1386 irreducible k-points. The sums over the Fermi surface are at 300 K, without spin–orbit coupling. The plasma frequency is Drude's, unscreened. All electrons are taken to have one mean free path λ, which isn't calculated. Correlations that make electrons heavier are left out."], "structure": {"cell": {"a": 5.978, "b": 9.216, "c": 5.18, "beta": 122.18}, "sites": [["Sc", "4i", 0.188, 0, 0.3603], ["Zr", "4g", 0, 0.3196, 0], ["Ru", "4h", 0, 0.2484, 0.5]], "relaxed_in": "r²SCAN", "starting_structure": "a calculated one from the Alexandria database"}, "values": {"plasma_frequency_eV": 3.61, "rms_fermi_velocity_1e5_m_per_s": 3.13, "resistivity_times_mean_free_path_1e-16_ohm_m2": 13.0, "lowest_plasma_frequency_eV": 3.28, "highest_plasma_frequency_eV": 3.94, "resistivity_times_mean_free_path_along_best_axis_1e-16_ohm_m2": 10.5, "resistivity_times_mean_free_path_along_worst_axis_1e-16_ohm_m2": 18.0}, "ground_state": {"method": "r²SCAN", "program": "dft", "energy_above_hull_meV_per_atom": 92, "magnetic_order": "none"}, "notes_on_the_results": {"notes": ["The plasma frequency is 3.94 eV normal to the ab plane, 3.57 along b and 3.28 along a, with a root mean square of 3.61. On their own k-mesh, these sums have 1.02 states per eV and atom at the Fermi level.", "The resistivity times λ is 10.5 × 10⁻¹⁶ Ω m² at 2° from the normal to the ab plane, 12.6 along b and 18.0 at 2° from a, with a harmonic mean of 13.0."]}, "run_times": {"this_property": ["r²SCAN single point with band energies (6 atoms, 360 k-points, bands at 185 k-points): 31 s on 4 vCPUs (Intel Xeon).", "r²SCAN single point with band energies, 4 runs (6 atoms, 360 k-points): from 6 s (bands at 511 k-points) to 50 s (bands at 1,386 k-points) on 16 vCPUs, summing to 84 s.", "BoltzTraP2, band interpolation and Boltzmann transport, 3 runs (6 atoms, 6 bands): from 5 s (185 irreducible k-points) to 11 s (1,386 irreducible k-points) on 4 vCPUs (AMD EPYC), summing to 22 s.", "Together these used 26 vCPU-minutes."]}}